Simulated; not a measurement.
{"formula": "FrUCl5", "space_group": "C2/m", "property": "altermagnetism and spin splitting", "method": {"name": "r²SCAN+U (U = 1 eV on uranium)", "program": "dft", "known_error": "Its classing of a given order agreed with a second analysis for all 137 antiferromagnets in our tests, so it is as sure as the calculated order and structure."}, "notes": ["These values belong to the calculated collinear order, which may well not be the real one, and another order would have others.", "The values leave out spin–orbit coupling.", "The remaining notes are on the crystal's structure and ground state.", "Nearly all the compounds of Fr from which the hull is built are copies of like elements' compounds, so a missing competing phase is likelier than usual.", "The moments on uranium are the spins alone, without the orbital moment, which opposes the spin and is usually as large or larger. The real moments on uranium, and their order, may be quite different, or they may vanish.", "An order of f orbitals can distort a crystal far more here than it really does.", "In our tests on UO₂, CeO₂ and CeF₃, the gap in r²SCAN+U was about 1 to 3 eV too narrow (against the measured gaps in Chen and Kaltsoyannis, J. Phys. Chem. C 126, 11426, 2022; Lukens et al., Chemical Science, 2023; and Itoh et al., Journal of Luminescence, 2009).", "With spin–orbit coupling a gap in r²SCAN+U is usually too narrow, so it needn't be nearer the real one than the gap without.", "r²SCAN+U can choose the wrong magnetic order, or give one to a crystal that really has none."], "values": {"is_altermagnet": false, "largest_spin_moment_within_a_sphere_μB": 1.87}, "structure": {"cell": {"a": 11.922, "b": 5.51, "c": 7.826, "beta": 111.06}, "sites": [["Fr", "2a", 0, 0, 0], ["U", "2d", 0, 0.5, 0.5], ["Cl", "2c", 0, 0, 0.5], ["Cl", "4i", 0.3354, 0, 0.1747], ["Cl", "4i", 0.3471, 0, 0.6639]], "relaxed_in": "r²SCAN+U (U = 1 eV on uranium)", "starting_structure": "a guess, made by putting other elements into another crystal's structure, with its cell estimated from like compounds, by learned potentials and a fit to DFT's volumes"}, "ground_state": {"method": "r²SCAN+U", "program": "dft", "energy_above_hull_meV_per_atom": 18, "magnetic_order": "antiferromagnetic"}, "notes_on_the_results": {"notes": ["In the calculated order, spins are opposed in all of the U–U pairs at 5.51 Å and in half at 6.57 Å. The real crystal's pattern can be another.", "It isn't an altermagnet, since a translation takes one spin's atoms to the other's, which makes the two spins' bands the same at every k-point. None of the orders that were searched is one.", "The remaining notes are on the crystal's structure and ground state.", "The crystal's relaxation began in space group C2/c with 14 atoms in the primitive cell, and ended within 0.03 Å of the higher symmetry of space group C2/m."]}}